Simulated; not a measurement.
{"formula": "Pb3Si2B6O16", "space_group": "P-1", "property": "electric field gradients and quadrupole couplings", "method": {"name": "r²SCAN", "program": "dft", "known_error": "In our tests on 74 crystals, 83 quadrupole couplings of various elements lay typically 10% from the measured ones, and within 25% four times in five, though small ones can be far off."}, "notes": ["The gradients are for atoms at rest. Vzz is the tensor's principal value of largest size. A coupling is the size of eQVzz/h, for the isotope's tabulated quadrupole moment Q (Stone, IAEA, INDC(NDS)-0833, 2021). A site's number counts its element's sites in the structure's order.", "Spin–orbit coupling is left out, which can move the gradients at and beside Pb. In our tests it moved some heavy elements' by next to nothing, and Bi's in Bi₂Se₃ by over half.", "We haven't compared a gradient at Pb1 and Pb2 with measurement, so the known error doesn't cover it.", "The remaining notes are on the crystal's structure and ground state.", "The gap in r²SCAN is typically 20 to 30% too narrow, by our tests.", "With spin–orbit coupling a gap in r²SCAN is usually too narrow, so it needn't be nearer the real one than the gap without."], "caution": "Some of these results are doubtful; see the notes after them.", "values": {"sites": {"Pb1": {"Vzz_1e21_V_per_m2": 15.1, "asymmetry": 0.64}, "Pb2": {"Vzz_1e21_V_per_m2": -9.32, "asymmetry": 0.85}, "Si": {"Vzz_1e21_V_per_m2": -1.34, "asymmetry": 0.94}, "B1": {"Vzz_1e21_V_per_m2": 0.3, "asymmetry": 0.5, "Vzz_axis": "at 83° to its shortest bond (to O)", "isotope": "11B", "quadrupole_coupling_size_MHz": 0.292, "highest_NQR_line_MHz": 0.152}, "B2": {"Vzz_1e21_V_per_m2": -0.34, "asymmetry": 0.2, "Vzz_axis": "at 16° to its shortest bond (to O)", "isotope": "11B", "quadrupole_coupling_size_MHz": 0.336, "highest_NQR_line_MHz": 0.169}, "B3": {"Vzz_1e21_V_per_m2": 2.84, "asymmetry": 0.16, "Vzz_axis": "at 88° to its shortest bond (to O)", "isotope": "11B", "quadrupole_coupling_size_MHz": 2.78, "highest_NQR_line_MHz": 1.4}, "O1": {"Vzz_1e21_V_per_m2": 8.81, "asymmetry": 0.4, "isotope": "17O", "quadrupole_coupling_size_MHz": 5.45, "highest_NQR_line_MHz": 1.59}, "O2": {"Vzz_1e21_V_per_m2": -5.29, "asymmetry": 0.37, "isotope": "17O", "quadrupole_coupling_size_MHz": 3.28, "highest_NQR_line_MHz": 0.959}, "O3": {"Vzz_1e21_V_per_m2": 8.4, "asymmetry": 0.63, "isotope": "17O", "quadrupole_coupling_size_MHz": 5.2, "highest_NQR_line_MHz": 1.46}, "O4": {"Vzz_1e21_V_per_m2": 7.73, "asymmetry": 0.38, "isotope": "17O", "quadrupole_coupling_size_MHz": 4.78, "highest_NQR_line_MHz": 1.4}, "O5": {"Vzz_1e21_V_per_m2": 9.4, "asymmetry": 0.7, "isotope": "17O", "quadrupole_coupling_size_MHz": 5.82, "highest_NQR_line_MHz": 1.62}, "O6": {"Vzz_1e21_V_per_m2": -9.91, "asymmetry": 0.74, "isotope": "17O", "quadrupole_coupling_size_MHz": 6.13, "highest_NQR_line_MHz": 1.69}, "O7": {"Vzz_1e21_V_per_m2": 8.14, "asymmetry": 0.33, "isotope": "17O", "quadrupole_coupling_size_MHz": 5.04, "highest_NQR_line_MHz": 1.48}, "O8": {"Vzz_1e21_V_per_m2": 8.84, "asymmetry": 0.42, "isotope": "17O", "quadrupole_coupling_size_MHz": 5.47, "highest_NQR_line_MHz": 1.59}}}, "structure": {"cell": {"a": 4.968, "b": 7.397, "c": 8.394, "alpha": 77.52, "beta": 77.97, "gamma": 88.74}, "sites": [["Pb", "1a", 0, 0, 0], ["Pb", "2i", 0.0804, 0.582, 0.7551], ["Si", "2i", 0.2851, 0.1853, 0.5566], ["B", "2i", 0.2835, 0.7483, 0.3035], ["B", "2i", 0.4681, 0.0859, 0.2508], ["B", "2i", 0.4706, 0.3104, 0.9686], ["O", "2i", 0.0121, 0.2938, 0.6232], ["O", "2i", 0.1946, 0.3309, 0.9884], ["O", "2i", 0.2794, 0.1789, 0.3652], ["O", "2i", 0.2894, 0.9812, 0.678], ["O", "2i", 0.3351, 0.9373, 0.2056], ["O", "2i", 0.3549, 0.6192, 0.1849], ["O", "2i", 0.4074, 0.7774, 0.9033], ["O", "2i", 0.4417, 0.7047, 0.4341]], "relaxed_in": "r²SCAN", "starting_structure": "a guess, made by putting other elements into another crystal's structure, and relaxing or resizing it with learned potentials"}, "ground_state": {"method": "r²SCAN", "program": "dft", "energy_above_hull_meV_per_atom": 2, "magnetic_order": "none"}, "notes_on_the_results": {"notes": ["By Löwdin's projections, B1's p orbital along the axis of Vzz holds 0.58 electrons, and the two across it 0.59 each on average; B2's p orbital along the axis of Vzz holds 0.61 electrons, and the two across it 0.58 each on average; B3's p orbital along the axis of Vzz holds 0.49 electrons, and the two across it 0.64 each on average. These counts move charge from anions to cations, so they compare only between sites with like neighbours, and to about 0.03 electron. In our tests an imbalance of under 0.2 electron followed the gradient poorly.", "Where the asymmetry is near 1, Vzz's sign and axis say little."]}, "run_times": {"this_property": ["r²SCAN single point with electric field gradients (27 atoms, 144 k-points): 17 s on 16 vCPUs (Intel Xeon).", "r²SCAN single point (27 atoms, 144 k-points): 40 s on 16 vCPUs (Intel Xeon).", "Together these used 15 vCPU-minutes."]}}